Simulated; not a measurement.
{"defect": "a dangling bond on Si, backed by three O", "passivant": "Br", "place": "3.1 Å into the amorphous SiO₂ from interface 1, Si(001) under SiO₂", "stack": "SiO₂ on Si(001)", "series": ["one dangling bond's passivants (at H139, a dangling bond on Si, backed by three O) in a stack of SiO₂ on Si(001), by the passivant", "Br on the dangling bonds in a stack of SiO₂ on Si(001)"], "model": "The clean cell has 258 atoms and is 12.2 × 12.2 Å in the plane. It repeats 18 Å of Si and 12 Å of amorphous SiO₂, with no vacuum. In the plane the Si has r²SCAN's lattice constant (a = 5.444 Å). The film is one small, fully bonded network of about 2.3 g/cm³, which stands in for the glass. The channel's atoms with one, two and three bonds to O number 2, 6 and 2 at interface 1, and 4, 5 and 2 at interface 2. The cell is one of 48 networks that were annealed by switching bonds under a model of springs, with six H atoms on chosen sorts of site. The learned potential PET-MAD relaxed the lowest, and r²SCAN chose among eight for a low energy, a clean gap, a small field in the channel and a usual density. The cell was aged until 47 anneals and pushes with PET-MAD proposed nothing that r²SCAN put 0.01 eV lower. r²SCAN then relaxed its atoms and its period. A real interface has many local structures, and this is only one.", "method": "Plane-wave PAW DFT in our DFT code, with waves that fade out about a cutoff of 510 eV and end at 561, the one k-point (¼, ¼, ¼) and 0.01 eV of Gaussian smearing. The meta-GGA r²SCAN and the screened hybrid HSE06 each relaxed all the atoms, at a fixed lattice. The learned potential PET-MAD, which knows no charge, relaxed 12 starts of the bare defect and 38 with the passivant, and proposed their forms. Rough neutral single points, and then the relaxed states' orbitals, suggested which charges could be stable with the Fermi level between about -1.6 and 2.7 eV on HSE06's scale below. No charge past ±4 was tried, nor past ±2 in a cell that differs from the clean one only by an O atom or an added H. r²SCAN relaxed the likeliest forms, and any that were built by rule, with the charge +1, 0 or −1 when bare and 0 with the passivant. In each charge that the passivated one held, it also relaxed any new form among the lowest two that another learned potential found from those forms and 32 or more distortions. For the passivated defect that search had two rounds, whose starts and forms are counted together, repeats included. The second had more and other distortions, and handed up to twice as many forms to r²SCAN. HSE06 relaxed the lowest of them, and further starts. Each charge's lowest state was then solved again with a free spin and a search for lower electronic states. A charge counts only if it stays at the defect, and its periodic images are removed by this study's own solution of Komsa and Pasquarello's model for layered dielectrics. The single points are only of the charges that HSE06 holds. So small a cell can't show a shallow level. A layer's band edges are calculated apart, in the same functional on a k-mesh, and lined up by the potential at its inner atoms. They are the bulk material's, and lack a thin layer's confinement, though a monolayer's are those of the lone sheet. A crystal's have r²SCAN's shift from spin–orbit coupling, which nothing else has, and a glass's lie in the tails of its bands. No energy has vibrations or temperature.", "known_errors": "Against 10 measured activation energies of H₂'s reaction with dangling bonds and of the H's loss, with zero-point terms, HSE06 was 0.35 eV off on average (16% of their size). That missed our marks, but beat predicting no change between like cases. The others' mean misses were: HISS 0.36 eV (17%), r²SCAN 0.39 eV (18%). At the Si and Ge of a channel, its barriers counted from H₂ in the gas were on average 0.33 eV too low (21%), and its energies to free an H atom 0.48 eV too high (18%). Some of the measured barriers count from H₂ dissolved in the oxide, which could move that first error by 0.1 eV (6%) either way. Those are all in Si, SiGe, SiC or SiO₂, and no other material's, passivant's or step's energy was checked. r²SCAN's anharmonic X–H stretches were on average 2.6% from 12 measured ones, some of them on free surfaces. That failed our check, as it did no better between like cases than predicting no change. Against 10 measured levels of dangling bonds at Si and SiC under SiO₂, HSE06 was 0.58 eV off on average (28% of the gap). That failed our check, as it did no better between like cases than predicting no change. On Si its +1/0 levels were on average 0.31 eV too low (28%), and its 0/−1 levels 0.13 eV too high (12%). On SiC those of a C adatom over a second-layer C, which may not be the measured centre, were 2.01 eV too high (62%). Against 46 measured levels of main-group defects in bulk crystals, placed in the middle of such stacks' channels, HSE06 gave a value for 43, and was 0.13 eV off on average (7% of the gap). That missed our marks, but beat predicting no change between like cases. Against 24 measured levels of transition metals placed likewise, HSE06 was 0.18 eV off on average (13% of the gap). That passed our check. Against 9 measured levels in insulators, which are less surely assigned, HSE06 gave a value for 7, and was 0.54 eV off on average (8% of the insulator's calculated gap), mostly too low. That missed our marks, but beat predicting no change between like cases. Against 36 measured valence offsets at insulators, HSE06 was 0.73 eV off on average (36% of their size), mostly too low. That missed our marks, but beat predicting no change between like cases. HSE06's isotropic hyperfine couplings were a median of 22% from 9 measured ones. That missed our marks, but beat predicting no change between like cases. This stack's HSE06 barrier for holes from Si into amorphous SiO₂, as a mean over its interfaces, is 0.74 eV (17%) under the median of 4 laboratories' measurements. This stack's HSE06 barrier for electrons from the valence edge of Si into amorphous SiO₂, as a mean over its interfaces, is 0.49 eV (12%) under the median of 2 laboratories' measurements. A 4×4 k-mesh moved r²SCAN's formation energies of seven defects by up to 0.03 eV (about 1%) in a stack on Si that is 12 Å wide, and a Si vacancy's by 0.18 eV (about 5%) in one of 11 Å. The search for forms had one round unless the method says two, and it can miss a lower one, above all in a glass. After one round, a harder search put some charge over 0.1 eV lower in r²SCAN in 18 of 70 random defects, by 0.55 eV on average (19% of those formation energies) and up to 1.3. After two, a third round did so in 8 of 50 others, by 0.47 eV on average (23% of those formation energies) and up to 1.0. A state with fewer than two unpaired electrons had our DFT code's light search for lower electronic states, and its standard one lowered none of 180 such states. In 139 defects, VASP's r²SCAN levels on the same structures differed by 0.02 eV on average (0.8% of the first layer's HSE06 gap). In 73 cases drawn at random, a wider search from another seed found a passivated form over 0.1 eV lower in r²SCAN for 21, by up to 3.44 eV (74% of its binding energy). In 69 cases, VASP's r²SCAN binding energy on the same structures differed by 0.03 eV on average (0.5%).", "notes": ["The stack was built round an H atom at this site, so a larger passivant may have less room than one that was there as the insulator grew.", "In each charge the search preferred forms in which the passivant stays as a cap on that atom. One with other bonds can be lower.", "Bare: The defect may have further levels in its own layer's wider gap, since a charge whose orbital lies in the bands of Si can't be kept on it here.", "Bare: At a level outside the gap of Si, one of the two charges would in time give its carrier to those bands. It stays at the defect here, since this thin cell's gap is wider or its own atoms hold it.", "With the passivant: No other charge was run, as no form had an orbital at the defect that could take one in that range. This cell can't show a shallow level.", "With the passivant: The defect may have further levels in its own layer's wider gap, since a charge whose orbital lies in the bands of Si can't be kept on it here."], "conventions": "Edges, levels and orbitals count from each functional's own valence edge of Si, where that layer comes nearest to the bare defect. A built-in field makes that edge vary with depth, which moves any energy that changes the charge. A binding energy is what it takes to remove the passivant, and a reaction energy is negative where passivation gives energy off. An energy at an edge or at mid-gap has the Fermi level there in Si, and each defect in its lowest held charge. Atoms keep their numbers in the clean stack, added ones follow those, and z runs across the layers. Each near atom is at its periodic image nearest the defect, so a bond may cross the cell's edge. An IAO charge is an atom's charge in our DFT code's intrinsic atomic orbitals.", "band_edges_eV": {"HSE06": {"Si": {"valence": 0.0, "conduction": 1.13}, "amorphous SiO₂": {"valence": -3.65, "conduction": 3.82}}, "HISS": {"Si": {"valence": 0.0, "conduction": 1.41}, "amorphous SiO₂": {"valence": -4.15, "conduction": 4.39}}, "TASK": {"Si": {"valence": 0.0, "conduction": 1.0}, "amorphous SiO₂": {"valence": -3.45, "conduction": 5.05}}, "r²SCAN": {"Si": {"valence": 0.0, "conduction": 0.76}, "amorphous SiO₂": {"valence": -3.07, "conduction": 3.3}}, "G₀W₀ from HSE06, in the bulk crystal, on HSE06's scale, with no like correction to the defect's levels": {"known_error": "G₀W₀'s edges aren't shown to be better than the hybrids'. It has no vertex terms or vibrations, its gap of Si is 1.41 eV, or 26% over the 1.12 measured at room temperature, and a start from r²SCAN made seven crystals' gaps 6 to 15% narrower.", "Si": {"valence": -0.55, "conduction": 0.86}}}, "binding_energy_eV": {"against a free Br atom": {"with both in charge 0": {"HSE06": 4.25, "HISS": 4.29, "r²SCAN": 4.39}, "at the valence edge": {"HSE06": 4.0, "HISS": 3.87, "r²SCAN": 4.39}, "at mid-gap": {"HSE06": 4.25, "HISS": 4.29, "r²SCAN": 4.39}, "at the conduction edge": {"HSE06": 4.25, "HISS": 4.29, "r²SCAN": 4.39}}}, "reaction_energy_at_mid-gap_eV": {"exchanging atoms with Br₂ molecules": {"HSE06": -3.12, "HISS": -3.23, "r²SCAN": -3.24}, "from HBr, giving off 1/2 H₂": {"HSE06": -2.57, "HISS": -2.67, "r²SCAN": -2.71}}, "effect on the gap of Si": {"bare, it has a deep level in the gap; with the passivant, it is neutral across the gap": ["HSE06", "HISS"], "bare, it is neutral across the gap; with the passivant, it is neutral across the gap": ["r²SCAN"]}, "lowest_held_charges_as_the_Fermi_level_rises_through_that_gap": {"bare": {"HSE06": ["+1", "0"], "HISS": ["+1", "0"], "TASK": ["0"], "r²SCAN": ["0"]}, "passivated": {"HSE06": ["0"], "HISS": ["0"], "r²SCAN": ["0"]}}, "charge_transition_levels_eV": {"bare": {"+1/0": {"HSE06": 0.26, "HISS": 0.43, "TASK": -0.47, "r²SCAN": -0.15}, "0/−1": {"HSE06": 1.52, "HISS": 1.89, "TASK": 1.5, "r²SCAN": 1.3}}, "passivated": "No deep level was found."}, "agreement_of_the_functionals": {"spread_of_the_binding_energy_at_mid-gap": "0.14 eV, or 3% of HSE06's binding energy", "all_give_the_reaction_with_the_elements_one_sign": true, "all_give_one_effect_on_the_gap": false}, "bare_at_mid-gap_in_HSE06": [{"charge": "0", "net_spin_moment_mu_B": 1, "atoms": [{"atom": "Si138", "bonds_angstrom": {"O241": 1.62, "O177": 1.626, "O176": 1.65}, "bond_angles_degrees": [107.8, 108.0, 110.8], "iao_charge": 1.4, "iao_charge_in_the_clean_stack": 1.56}], "largest_move_of_a_host_atom_angstrom": {"within 5 Å": 0.02, "beyond": 0.01}, "hirshfeld_spins": {"Si138": 0.72}, "hyperfine_couplings_MHz": [{"atom": "Si138", "isotope": "Si-29", "isotropic": -1276.7, "principal_values": [-1395.9, -1217.4, -1216.9]}, {"atom": "O241", "isotope": "O-17", "isotropic": -103.3, "principal_values": [-119.1, -96.1, -94.8]}, {"atom": "O177", "isotope": "O-17", "isotropic": -98.4, "principal_values": [-112.1, -92.1, -91.0]}, {"atom": "O176", "isotope": "O-17", "isotropic": -78.4, "principal_values": [-100.7, -67.8, -66.8]}], "localised_orbitals": [{"eV": -0.97, "spin": "up", "filling": 1.0, "share_on_the_near_atoms": 0.77, "largest_shares": {"Si138": 0.51, "O176": 0.08}}], "included_correction_for_periodic_images_eV": 0.0}], "passivated_in_HSE06": [{"charge": "0", "net_spin_moment_mu_B": 0, "atoms": [{"atom": "Br259", "bonds_angstrom": {"Si138": 2.199}, "iao_charge": -0.21}, {"atom": "Si138", "bonds_angstrom": {"O241": 1.6, "O177": 1.605, "O176": 1.624, "Br259": 2.199}, "bond_angles_degrees": [106.9, 107.0, 109.6, 109.9, 110.9, 112.5], "iao_charge": 1.61, "iao_charge_in_the_clean_stack": 1.56}], "new_bonds_angstrom": {"Si138–Br259": 2.2}, "largest_move_of_a_host_atom_angstrom": {"within 5 Å": 1.07, "beyond": 0.15}, "included_correction_for_periodic_images_eV": 0.0, "near_atoms_angstrom": {"Br259": [-1.03, -0.31, -0.24], "Si138": [1.03, 0.31, 0.24], "O241": [1.78, -0.96, 0.84], "O177": [0.92, 1.46, 1.36], "O176": [1.77, 0.91, -1.08], "H141": [-0.58, -2.4, 0.77], "O140": [-0.59, -3.29, 1.14], "O256": [-1.2, 1.9, -2.74], "O247": [-1.69, 3.09, -0.46], "O182": [-0.12, -0.24, -3.6], "Si148": [2.12, 2.41, -1.68], "O207": [0.73, 3.28, -1.65], "Si167": [2.8, -1.85, 1.72], "Si157": [1.9, 2.24, 2.37], "O183": [0.62, -2.65, -2.75], "O208": [3.42, 2.16, 1.79], "O213": [-4.04, 1.95, 0.24], "O232": [3.15, 3.14, -0.67], "O253": [4.28, -1.3, 1.43]}}], "run_times": ["r²SCAN relaxation in our DFT code, 8 runs (257 to 258 atoms): 66 to 279 s each on 16 vCPUs (AMD EPYC, Intel Xeon).", "search of the defect's forms with the learned potential PET-MAD, 3 runs (257 to 258 atoms): 223 to 434 s each on 16 vCPUs (AMD EPYC, Intel Xeon).", "r²SCAN single point with a search for lower states in our DFT code, 5 runs (257 to 258 atoms): 104 to 247 s each on 16 vCPUs (AMD EPYC, Intel Xeon).", "r²SCAN rough single points on the proposed forms in our DFT code, 3 runs (257 to 258 atoms): 17 to 67 s each on 16 vCPUs (AMD EPYC, Intel Xeon).", "HSE06 relaxation in our DFT code (258 atoms): 20 s on one H100.", "HSE06 single point with a search for lower states in our DFT code, 4 runs (257 to 258 atoms): 34 to 40 s each on one H200.", "HSE06 relaxation in our DFT code, 3 runs (257 atoms): 20 to 23 s each on one H200.", "HISS single point with a search for lower states in our DFT code, 4 runs (257 to 258 atoms): 52 to 60 s each on one H200.", "TASK single point with a search for lower states in our DFT code, 2 runs (257 atoms): 14 to 22 s each on one H200.", "TASK single point with a search for lower states in our DFT code, 2 runs (257 to 258 atoms): 103 to 149 s each on 16 vCPUs (AMD EPYC).", "relaxations with a learned potential, and not DFT, 2 runs (258 atoms): 7 to 13 s each on one shared H100.", "HSE06 relaxation in our DFT code (258 atoms): 391 s on 16 vCPUs (Intel Xeon).", "HSE06 single point with a search for lower states in our DFT code (258 atoms): 839 s on 32 vCPUs (Intel Xeon).", "HISS single point with a search for lower states in our DFT code (258 atoms): 580 s on 32 vCPUs (AMD EPYC)."]}